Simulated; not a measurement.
{"formula": "GdInI6", "space_group": "C2", "property": "relaxed structure and formation energy", "method": {"name": "r²SCAN+rVV10", "program": "our DFT code", "known_error": "On layered crystals in our tests, it missed measured formation enthalpies by 0.08 eV per atom and volumes by 1.9% on average. Its competing phases and elements may have used any of our builds. Put on one zero, their energies agreed within 0.13 meV per atom in nine of ten, but about one magnetic run in fifty ended in another state."}, "notes": ["A learned potential took the relaxation's first steps, and DFT finished it. No distortion of lower symmetry was looked for, except any that an order of spins or orbitals brings, so the crystal may be unstable against one.", "The values with spin–orbit coupling rest on a further run, with no atom moved and the spins started along c. All the others leave it out. In our tests on six compounds, our DFT code and VASP differed by 0.01 eV per atom on average in the coupling's effect on the formation energy.", "The hull is built from a list of measured and predicted phases of these elements, in the same method. Most of those were relaxed by a learned potential and then loosely by DFT, which in a few left the potential's cell as it was.", "A label such as I1 counts that element's sites, in the structure's order.", "Through its 6 I, Gd shares edges with 3 In. Through its 6 I, In shares edges with 3 Gd.", "Our list of phases has no other structure of this formula, so none was compared.", "The gap of a halide in r²SCAN+rVV10 is typically 25 to 35% too narrow, by our tests.", "With spin–orbit coupling a gap in r²SCAN+rVV10 is usually too narrow, so it needn't be nearer the real one than the gap without.", "r²SCAN+rVV10 can choose the wrong magnetic order, or give one to a crystal that really has none."], "caution": "Some of these results are doubtful; see the notes after them.", "structure": {"cell": {"a": 7.409, "b": 12.842, "c": 7.354, "beta": 109.27}, "sites": [["Gd", "2a", 0, 0, 0], ["In", "2a", 0, 0.6673, 0], ["I", "4c", 0.2396, 0.8282, 0.2528], ["I", "4c", 0.2396, 0.6671, 0.7536], ["I", "4c", 0.2433, 0.5077, 0.2501]], "relaxed_in": "r²SCAN+rVV10", "before_relaxation": {"source": "a calculated one from the Open Quantum Materials Database", "space_group": "C2", "cell": {"a": 7.615, "b": 13.208, "c": 7.672, "beta": 108.81}, "sites": [["Gd", "2a", 0, 0, 0], ["In", "2a", 0, 0.6682, 0], ["I", "4c", 0.2231, 0.8292, 0.2437], ["I", "4c", 0.2394, 0.6603, 0.7618], ["I", "4c", 0.246, 0.5129, 0.2394]]}}, "values": {"formation_energy_eV_per_atom": -1.088, "energy_above_hull_meV_per_atom": 16, "cohesive_energy_eV_per_atom": 3.04, "band_gap_eV": 1.79, "gap_is_direct": false, "least_direct_gap_eV": 1.93, "density_g_per_cm3": 5.2, "volume_Å3_per_atom": 41.28, "magnetic_order": "ferromagnetic", "kind_of_order_is_decided_in_this_method": false, "net_moment_μB_per_formula_unit": 7.0, "formation_energy_with_spin_orbit_eV_per_atom": -1.075, "band_gap_with_spin_orbit_eV": 1.54, "dimensions_of_bonding": 2, "is_polar": true, "nearest_neighbours_Å": {"In–I": 2.93, "Gd–I": 3.05}, "neighbours": {"Gd": "6 I at 3.05 Å [GdI₆ octahedron]", "In": "6 I (2 at 2.93, 2 at 2.94 and 2 at 2.95 Å) [InI₆ octahedron]", "I1": "1 In at 2.95 Å and 1 Gd at 3.05 Å", "I2": "1 In at 2.93 Å and 1 Gd at 3.05 Å", "I3": "1 In at 2.94 Å and 1 Gd at 3.05 Å"}, "lowest_mixture_of_other_formulas": [{"formula": "GdI3", "space_group": "R-3", "share_of_atoms": 0.5, "formation_energy_eV_per_atom": -1.594, "structure_is_by_analogy": true}, {"formula": "InI3", "space_group": "C2/m", "share_of_atoms": 0.5, "formation_energy_eV_per_atom": -0.614, "structure_is_by_analogy": true}], "energy_above_that_mixture_meV_per_atom": 16}, "notes_on_the_results": {"notes": ["The strongest bonds, judged by their lengths, form layers, and the shortest contact between those is I–I at 4.22 Å.", "The formation energy is relative to ferromagnetic hcp Gd, fcc In and solid I₂.", "The magnetic order is undecided, since the lowest states are too close to rank with confidence. The spins lie 7.4 Å or more apart and hardly couple, so they would be paramagnetic at all but the lowest temperatures.", "The gap depends on the order: in r²SCAN+rVV10 and on the same k-points, another state, with opposed spins and no net moment, has a gap that is 0.06 eV wider.", "The band gap is indirect, from the zone-boundary point k = (0, 1, 0) to a point near k = (0.33, 1, −0.42). Both edges of the gap belong to the majority spin. The least direct gap within one spin lies at Γ. Here k is in the reciprocal axes of the conventional cell."]}, "run_times": {"relaxation_and_ground_state": ["The learned potential PET-OMat, first guess at the structure, which DFT may not use (8 atoms): 9 s on 4 vCPUs (AMD EPYC).", "Our DFT code, r²SCAN+rVV10 single point, 10 runs (spin-polarised): from 17 s (8 atoms, 24 k-points, light settings) to 65 s (16 atoms, 12 k-points, light settings) on 4 vCPUs (Intel Xeon), summing to 5.2 min.", "Our DFT code, r²SCAN+rVV10 single point, 2 runs (16 atoms, 12 k-points, spin-polarised, light settings): 15 to 22 s each on 16 vCPUs (Intel Xeon).", "Our DFT code, r²SCAN+rVV10 relaxation, 5 runs (spin-polarised): from 18 s (8 atoms, 3×3×3 k-mesh, 2 steps) to 51 s (16 atoms, 90 k-points, 2 steps) on 16 vCPUs, summing to 2.8 min.", "Our DFT code, r²SCAN+rVV10 single point with band energies, 3 runs (8 atoms, 180 k-points, spin-polarised): from 39 s (bands at 17 k-points) to 67 s (bands at 77 k-points) on 16 vCPUs (Intel Xeon), summing to 2.6 min.", "Our DFT code, r²SCAN+rVV10 single point with band energies (8 atoms, 3×3×3 k-mesh, bands at 11 k-points, spin-polarised): 67 s on 4 vCPUs (Intel Xeon).", "Our DFT code, r²SCAN+rVV10+SOC single point with band energies, 2 runs (8 atoms, 3×3×3 k-mesh): 37 s (bands at 11 k-points) and 73 s (with a search for the band edges over many further k-points) on 16 vCPUs (Intel Xeon).", "Together these used 2.5 vCPU-hours."]}}